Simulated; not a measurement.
{"formula": "NaVSi2O6", "space_group": "C2/c", "property": "relaxed structure and ground state", "method": {"name": "vdW-DF3-opt2", "program": "VASP 6.6.1", "in_general": "The crystal is relaxed with density functional theory in VASP, a plane-wave PAW code, using vdW-DF3-opt2, a nonlocal van der Waals functional, with spin. DFT starts from a learned potential's guess (PET-MAD or PET-OMat) where that lies near the starting structure, and from the starting structure too where the guess goes far. A few collinear magnetic orders are tried wherever a moment survives, and the relaxation keeps the starting symmetry unless such an order lowers it. All this is at 0 K, for perfectly ordered crystals, without zero-point energy, spin–orbit coupling or a Hubbard U. VASP gives the energies, forces and stresses, and our own optimiser moves the atoms and the cell, with the stress corrected for the finite cutoff.", "caveats": ["This functional's exchange is a GGA's, which makes a magnetic insulator's gap far too narrow, or closes it. In our test rev-vdW-DF2 gave NiCl₂ 1.0 eV, where HSE06 gave 4.2.", "The ground state's runs didn't search the filling of the open d or f shell, so a state of lower energy, perhaps with a gap, may have been missed."]}, "notes": ["This functional's exchange is a GGA's, which makes a magnetic insulator's gap far too narrow, or closes it. In our test rev-vdW-DF2 gave NiCl₂ 1.0 eV, where HSE06 gave 4.2."], "caution": "Some of these results are doubtful; see the notes after them.", "structure": {"cell": {"a": 9.734, "b": 8.721, "c": 5.262, "beta": 106.81}, "sites": [["Na", "4e", 0, 0.1968, 0.25], ["V", "4e", 0, 0.5901, 0.25], ["Si", "8f", 0.2075, 0.0932, 0.7656], ["O", "8f", 0.1163, 0.4168, 0.1398], ["O", "8f", 0.1385, 0.2608, 0.691], ["O", "8f", 0.1458, 0.0127, 0.9945]], "relaxed_in": "vdW-DF3-opt2", "starting_structure": "a measured one from the Crystallography Open Database", "before_relaxation": {"space_group": "C2/c", "cell": {"a": 9.634, "b": 8.741, "c": 5.296, "beta": 106.9}, "sites": [["Na", "4e", 0, 0.1986, 0.25], ["V", "4e", 0, 0.5949, 0.25], ["Si", "8f", 0.2082, 0.0906, 0.7608], ["O", "8f", 0.1153, 0.4205, 0.144], ["O", "8f", 0.139, 0.2569, 0.6946], ["O", "8f", 0.1476, 0.0092, 0.9868]]}}, "values": {"volume_Å3_per_atom": 10.69, "density_g_per_cm3": 3.51, "formation_energy_eV_per_atom": -2.687, "band_gap_eV": 0.0, "magnetic_order": "ferromagnetic", "net_spin_moment_μB_per_formula_unit": 2.0, "largest_atomic_spin_moment_μB": 1.48}, "measured": ["Measured at 296 K: a = 9.634 Å, b = 8.741 Å, c = 5.296 Å and β = 106.90° (Ohashi et al., Acta Crystallographica C, 1994; COD 2010143). The relaxed volume is 0.2% larger. In the measured cell, the relaxed fractional coordinates put every atom within 0.06 Å of its measured place."], "notes_on_the_results": {"notes": ["Relaxed NaVSi₂O₆: space group C2/c, 20 atoms in the primitive cell, 10.69 Å³ per atom, 3.51 g/cm³", "Neighbours: Na has 8 O (6 at 2.38 to 2.44 and 2 at 2.74 Å). V has 6 O (2 at 1.96, 2 at 2.04 and 2 at 2.07 Å) [VO₆ octahedron, angles 83 to 97°]. Si has 4 O at 1.61 to 1.66 Å [SiO₄ tetrahedron, angles 106 to 117°]. O1 has 1 Si at 1.64 Å, 2 V at 2.04 and 2.07 Å and 1 Na at 2.38 Å. O2 has 1 Si at 1.61 Å, 1 V at 1.96 Å (Si–O–V 145°) and 1 Na at 2.39 Å. O3 has 2 Si at 1.65 and 1.66 Å (138° apart) and 2 Na at 2.44 and 2.74 Å. The shortest Na–Si distance is 3.01 Å, V–V 3.06 Å, Si–Si 3.09 Å, Na–V 3.22 Å and V–Si 3.23 Å.", "Formation energy: −2.687 eV per atom, from bcc Na (space group Im-3m), bcc V (space group Im-3m), Si (space group Fd-3m) and O₂ molecules.", "Magnetism: undecided, since the lowest states are too close to rank with confidence. The results here are for one of them, which is ferromagnetic, with a net moment of 2.00 μB per formula unit (μ₀M = 0.218 T). The moments within atomic spheres, whose radii are about 0.4 of each atom's shortest bond and so grow with it, are V 1.48 μB.", "This is the lowest state found from 12 collinear starts. On the structure relaxed from parallel spins, rougher runs with fewer k-points give the states these energies in meV per V, by the share of V–V pairs that are opposed: parallel, 0; none at 3.06 Å and half at 5.57 Å, +4.3; none at 3.06 Å and all at 5.57 Å, +6.8; 1/4 at 3.06 Å and 1/4 at 5.57 Å, +11.0; all at 3.06 Å and none at 5.57 Å, +45. The list leaves out further states, from +15.3 up.", "Band gap (vdW-DF3-opt2): none, so it is a metal. The density of states at the Fermi level, averaged over about 0.1 eV, is 0.41 per eV per atom. Its spin polarisation is 100%, in favour of the majority spin. It is a half-metal: the minority spin has a gap of 4.10 eV, with the Fermi level 2.93 eV above the gap's lower edge."]}, "run_times": {"this_calculation": ["VASP, vdW-DF3-opt2 single point, 21 runs: from 55 s (20 atoms, 60 k-points, light settings) to 57 min (80 atoms, 24 k-points, spin-polarised, light settings) on 32 vCPUs, summing to 2.8 h.", "The learned potential PET-OMat, finite-difference Hessian to precondition DFT's relaxation, 4 runs: from 10 s (20 atoms) to 16 s (40 atoms) on 4 vCPUs (AMD EPYC), summing to 52 s.", "VASP, vdW-DF3-opt2 relaxation, 4 runs (spin-polarised): from 6.5 min (20 atoms, 48 k-points, 4 steps) to 60 min (40 atoms, 50 k-points, 4 steps) on 32 vCPUs, summing to 1.9 h.", "VASP, vdW-DF3-opt2 single point with band energies (20 atoms, 224 k-points, bands at 203 k-points, spin-polarised): 11 min on 32 vCPUs (AMD EPYC).", "Together these used 157 vCPU-hours."]}}